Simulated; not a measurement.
{"formula": "MgGa2GeN4", "space_group": "I-42m", "property": "refractive index and optical absorption", "method": {"name": "r²SCAN by independent particles, moved to HSE06's gap, without excitons, local fields, phonons or spin–orbit coupling", "program": "dft", "known_error": "In our tests on 54 crystals with direct gaps over 1.2 eV, it missed the refractive index measured below the gap by 3% on average, while Abbe numbers were about a quarter too high, and absorption near the edge was often only half the measured."}, "notes": ["The onsets share the error of HSE06's gap. In our tests on 150 semiconductors to which it gave 1 to 4 eV, HSE06 missed the measured gap by 0.3 eV on average, and was up to about 1 eV too narrow in ionic ones.", "The remaining notes are on the crystal's structure and ground state.", "The gap in r²SCAN is typically 20 to 30% too narrow, by our tests."], "structure": {"cell": {"a": 4.574, "c": 8.814}, "sites": [["Mg", "2a", 0, 0, 0], ["Ga", "4d", 0, 0.5, 0.25], ["Ge", "2b", 0, 0, 0.5], ["N", "8i", 0.2319, 0.2319, 0.3742]], "relaxed_in": "r²SCAN", "starting_structure": "a calculated one from the Alexandria database"}, "values": {"refractive_index_at_long_wavelengths": 2.18, "electronic_permittivity": 4.75, "refractive_index_at_589_nm": 2.24, "refractive_index_at_589_nm_by_polarisation": {"across c": 2.24, "along c": 2.26}, "birefringence_at_long_wavelengths": 0.016, "birefringence_at_589_nm": 0.02, "abbe_number": 24, "onset_of_direct_absorption_at_1_per_μm_eV": 3.48, "onset_above_band_gap_eV": 0.05, "onset_of_direct_absorption_at_10_per_μm_eV": 4.35, "direct_absorption_at_589_nm_per_μm": 0, "efficiency_of_an_ideal_solar_cell_0.5_μm_thick_by_direct_absorption_percent": 1.4}, "ground_state": {"method": "r²SCAN", "program": "dft", "energy_above_hull_meV_per_atom": 24, "magnetic_order": "none"}, "notes_on_the_results": {"notes": ["Every transition is moved up by 0.81 eV, which makes the least direct gap 3.43 eV, as in HSE06. That is also its band gap.", "The transition across r²SCAN's least direct gap, at Γ, is allowed: its Kane energy 2|p|²/m is 3.9 eV, as a mean over polarisations (0.00 across c and 12 along c). Another strong transition lies only 0.06 eV higher, and isn't counted.", "The polarisations' onsets lie close together: their spread, from where one reaches 1 per μm to where all do, is 0.06 eV.", "Up to 10 eV, the mean ε₂, smoothed, has a peak of 7.3 at 8.9 eV."]}, "run_times": {"this_property": ["HSE06 single point with band energies (8 atoms, 5×5×5 k-mesh, bands at 1 k-point): 17 s on 16 vCPUs (AMD EPYC).", "r²SCAN single point with independent-particle optics, 2 runs (8 atoms, 200 k-points): 11 s (1 k-point for the optics, 13 empty bands) and 3.6 min (22 empty bands) on 4 vCPUs (Intel Xeon).", "Together these used 20 vCPU-minutes."]}}